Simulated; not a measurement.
{"formula": "HfVSi2O7", "space_group": "C2", "property": "infrared spectrum", "method": {"name": "r²SCAN+U (U = 1 eV on V), from the harmonic vibrations at Γ and the Born charges, with those charges from Berry phases, and with the electronic permittivity in HSE06", "program": "dft", "known_error": "In our tests of r²SCAN on 200 measured infrared and Raman lines of 41 crystals, half of the frequencies were within 1.6% and nine in ten within 7%, soft ones worst, but no intensity was compared with a measurement; none of those tests was on a magnet."}, "notes": ["In our tests HSE06's electronic permittivity was 5% below the measured one in MnO, and 7 to 25% below PBEsol+U's in four oxides.", "By symmetry, the optical modes are 14A + 16B, seen in both Raman and infrared spectra.", "Only a few kinds of bond are examined in naming a mode's motion, so it may also stretch others.", "The lines are at their harmonic, transverse frequencies. Stability away from Γ wasn't calculated. Intensities are areas, averaged over directions and for a mole of the formula as it's written. A relative one has the largest as 100. Brackets give the direction of the field that is absorbed. Only the main shares of the kinetic energy are given.", "The values leave out spin–orbit coupling.", "The remaining notes are on the crystal's structure and ground state.", "In our tests on oxides, the gap in r²SCAN with a U missed measured ones by 0.5 eV on average, and was about as often too wide as too narrow.", "r²SCAN+U can choose the wrong magnetic order, or give one to a crystal that really has none."], "caution": "Some of these results are doubtful; see the notes after them.", "structure": {"cell": {"a": 6.549, "b": 8.505, "c": 4.71, "beta": 102.14}, "sites": [["Hf", "2a", 0, 0, 0], ["V", "2a", 0, 0.3754, 0], ["Si", "4c", 0.2219, 0.6847, 0.4091], ["O", "2b", 0, 0.6733, 0.5], ["O", "4c", 0.1119, 0.1847, 0.2809], ["O", "4c", 0.2226, 0.8441, 0.2149], ["O", "4c", 0.2504, 0.0303, 0.7838]], "relaxed_in": "r²SCAN+U (U = 1 eV on V)", "starting_structure": "a calculated one from the Open Quantum Materials Database"}, "values": {"infrared_active_lines": 30, "strongest_line_cm-1": 902, "its_intensity_km_per_mol": 2150, "total_intensity_km_per_mol": 9531, "highest_polar_longitudinal_frequency_cm-1": 1252, "lines": [{"frequency_cm-1": 140, "symmetry": "A (∥ b)", "relative_intensity": 2, "raman_active": true, "kinetic_energy": "O 84%", "motion": "bends Si₂O₇ groups"}, {"frequency_cm-1": 143, "symmetry": "B (⊥ b)", "relative_intensity": 3, "raman_active": true, "kinetic_energy": "O 50%, Hf 29%"}, {"frequency_cm-1": 161, "symmetry": "B (⊥ b)", "relative_intensity": 0, "raman_active": true, "kinetic_energy": "O 44%, V 41%"}, {"frequency_cm-1": 182, "symmetry": "A (∥ b)", "relative_intensity": 3, "raman_active": true, "kinetic_energy": "V 31%, O 29%, Hf 28%"}, {"frequency_cm-1": 189, "symmetry": "B (⊥ b)", "relative_intensity": 0, "raman_active": true, "kinetic_energy": "O 42%, Hf 22%, Si 21%"}, {"frequency_cm-1": 211, "symmetry": "B (⊥ b)", "relative_intensity": 0, "raman_active": true, "kinetic_energy": "O 59%, V 29%"}, {"frequency_cm-1": 229, "symmetry": "B (⊥ b)", "relative_intensity": 15, "raman_active": true, "kinetic_energy": "O 36%, V 26%, Si 21%"}, {"frequency_cm-1": 236, "symmetry": "A (∥ b)", "relative_intensity": 2, "raman_active": true, "kinetic_energy": "O 94%", "motion": "bends Si₂O₇ groups"}, {"frequency_cm-1": 304, "symmetry": "B (⊥ b)", "relative_intensity": 26, "raman_active": true, "kinetic_energy": "O 55%, V 31%"}, {"frequency_cm-1": 307, "symmetry": "A (∥ b)", "relative_intensity": 1, "raman_active": true, "kinetic_energy": "O 58%, V 35%"}, {"frequency_cm-1": 354, "symmetry": "A (∥ b)", "relative_intensity": 17, "raman_active": true, "kinetic_energy": "O 65%"}, {"frequency_cm-1": 370, "symmetry": "B (⊥ b)", "relative_intensity": 13, "raman_active": true, "kinetic_energy": "O 90%", "motion": "bends Si₂O₇ groups"}, {"frequency_cm-1": 386, "symmetry": "A (∥ b)", "relative_intensity": 2, "raman_active": true, "kinetic_energy": "O 92%", "motion": "bends Si₂O₇ groups"}, {"frequency_cm-1": 393, "symmetry": "B (⊥ b)", "relative_intensity": 1, "raman_active": true, "kinetic_energy": "O 70%, Si 16%", "motion": "turns Si₂O₇ groups"}, {"frequency_cm-1": 419, "symmetry": "B (⊥ b)", "relative_intensity": 3, "raman_active": true, "kinetic_energy": "O 90%", "motion": "bends Si₂O₇ groups"}, {"frequency_cm-1": 435, "symmetry": "A (∥ b)", "relative_intensity": 5, "raman_active": true, "kinetic_energy": "O 89%", "motion": "bends Si₂O₇ groups"}, {"frequency_cm-1": 466, "symmetry": "B (⊥ b)", "relative_intensity": 42, "raman_active": true, "kinetic_energy": "O 77%, Si 20%", "motion": "bends Si₂O₇ groups"}, {"frequency_cm-1": 492, "symmetry": "A (∥ b)", "relative_intensity": 0, "raman_active": true, "kinetic_energy": "O 50%, Si 45%", "motion": "bends Si₂O₇ groups"}, {"frequency_cm-1": 493, "symmetry": "B (⊥ b)", "relative_intensity": 2, "raman_active": true, "kinetic_energy": "O 58%, Si 36%", "motion": "bends Si₂O₇ groups"}, {"frequency_cm-1": 516, "symmetry": "A (∥ b)", "relative_intensity": 11, "raman_active": true, "kinetic_energy": "O 74%, Si 25%", "motion": "bends Si₂O₇ groups"}, {"frequency_cm-1": 555, "symmetry": "B (⊥ b)", "relative_intensity": 19, "raman_active": true, "kinetic_energy": "O 75%, Si 22%", "motion": "bends Si₂O₇ groups"}, {"frequency_cm-1": 567, "symmetry": "A (∥ b)", "relative_intensity": 8, "raman_active": true, "kinetic_energy": "O 93%", "motion": "bends Si₂O₇ groups"}, {"frequency_cm-1": 694, "symmetry": "A (∥ b)", "relative_intensity": 1, "raman_active": true, "kinetic_energy": "Si 65%, O 35%", "motion": "stretches Si–O symmetrically"}, {"frequency_cm-1": 856, "symmetry": "B (⊥ b)", "relative_intensity": 27, "raman_active": true, "kinetic_energy": "O 88%", "motion": "stretches Si–O"}, {"frequency_cm-1": 887, "symmetry": "A (∥ b)", "relative_intensity": 85, "raman_active": true, "kinetic_energy": "O 62%, Si 38%", "motion": "stretches Si–O antisymmetrically"}, {"frequency_cm-1": 902, "symmetry": "B (⊥ b)", "relative_intensity": 100, "raman_active": true, "kinetic_energy": "O 62%, Si 38%", "motion": "stretches Si–O antisymmetrically"}, {"frequency_cm-1": 924, "symmetry": "B (⊥ b)", "relative_intensity": 5, "raman_active": true, "kinetic_energy": "O 62%, Si 38%", "motion": "stretches Si–O antisymmetrically"}, {"frequency_cm-1": 931, "symmetry": "A (∥ b)", "relative_intensity": 0, "raman_active": true, "kinetic_energy": "O 66%, Si 34%", "motion": "stretches Si–O antisymmetrically"}, {"frequency_cm-1": 957, "symmetry": "A (∥ b)", "relative_intensity": 0, "raman_active": true, "kinetic_energy": "O 79%, Si 21%", "motion": "stretches Si–O symmetrically"}, {"frequency_cm-1": 1186, "symmetry": "B (⊥ b)", "relative_intensity": 47, "raman_active": true, "kinetic_energy": "O 85%", "motion": "stretches Si–O antisymmetrically"}]}, "ground_state": {"method": "r²SCAN+U", "program": "dft", "energy_above_hull_meV_per_atom": 48, "magnetic_order": "antiferromagnetic"}, "notes_on_the_results": {"notes": ["The second strongest line, at 887 cm⁻¹, is 85% as strong as the strongest, so a small error could make them change places.", "The Born charges, as means over directions and each element's atoms, are 4.90 for Hf, 2.01 for V, 3.66 for Si and −2.03 for O. A line's dipole needn't follow from the mean Born charges, since their principal values run from 1.65 to 2.44 for V and from −3.36 to −1.11 for O."]}, "run_times": {"this_property": ["r²SCAN+U finite-difference Γ-point phonons with their ground state (22 atoms, 60 k-points, spin-polarised): 12 min on 16 vCPUs (AMD EPYC).", "r²SCAN+U single point with Berry-phase polarisation, 34 runs (22 atoms, 5×5×5 k-mesh, spin-polarised): 22 to 58 s each on 16 vCPUs, summing to 22 min.", "HSE06 single point (22 atoms, 18 k-points, spin-polarised): 35 s on 16 vCPUs (AMD EPYC).", "HSE06 DFPT permittivity and Born charges with their ground state (22 atoms, 18 k-points, further k-points of its own for the field's response, spin-polarised): 6.8 min on 32 vCPUs (Intel Xeon).", "Together these used 13 vCPU-hours."]}}